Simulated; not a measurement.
{"formula": "C10H4O4Pb", "space_group": "P-1", "property": "orbital make-up of the electronic states", "method": {"name": "r²SCAN+rVV10, with Löwdin's projections of the states", "program": "our DFT code", "known_error": "In our tests on 61 crystals, our DFT code and VASP agreed within 0.05 eV on a centre and 1 point on a share nine times in ten, but another choice of orbitals often changes a share by 10 to 60% of itself, and typically moves a centre by 0.1 eV, or by 0.3 for an early metal's d and 0.7 for a metal's p."}, "notes": ["Our DFT code projects the states on free atoms' orbitals, made orthogonal by Löwdin's method, and our own script averages over energy, so counts and shares are approximate.", "A shell's centre is the mean energy of the middle 80% of its filled states, over all its element's atoms, and its marks are the means around their 10% and 90% points. Its count includes its share of the bonds, so a formally empty shell has one too.", "What a shell has below the lowest energy that is counted, as in the 2s bands of N, O and F, is left out, so its count can be short.", "Energies are from the valence-band top, and states are counted down to −12 eV, or −17 for Pb 6s. A shell may have gaps between its marks, so its centre is a mean and needn't be a level. Weight in a distant band can pull a mark far out, and the centre too.", "The shares of the highest filled and the lowest empty state are means over any states that are degenerate with them. Those within 0.3 eV can differ, since a flatter band nearby can outweigh that state.", "The rest of the states lies in shells that aren't named, such as most elements' outer s, or in no orbital, as between the atoms.", "These states are calculated without spin–orbit coupling, which would split Pb 6p.", "The remaining notes are on the crystal's structure and ground state.", "The gap in r²SCAN+rVV10 is typically 20 to 30% too narrow, by our tests."], "structure": {"cell": {"a": 9.403, "b": 9.969, "c": 10.1, "alpha": 101.47, "beta": 91.79, "gamma": 108.52}, "sites": [["Pb", "2i", 0.0615, 0.4695, 0.1804], ["Pb", "2i", 0.2797, 0.901, 0.0485], ["H", "2i", 0.0004, 0.0392, 0.8233], ["H", "2i", 0.1717, 0.54, 0.5367], ["H", "2i", 0.1947, 0.2649, 0.5186], ["H", "2i", 0.2563, 0.8594, 0.5399], ["H", "2i", 0.2542, 0.3668, 0.9755], ["H", "2i", 0.442, 0.794, 0.2611], ["H", "2i", 0.518, 0.1403, 0.2693], ["H", "2i", 0.492, 0.3869, 0.293], ["C", "2i", 0.0202, 0.2775, 0.7245], ["C", "2i", 0.0632, 0.0453, 0.7354], ["C", "2i", 0.0856, 0.1615, 0.6724], ["C", "2i", 0.0875, 0.8083, 0.7493], ["C", "2i", 0.1222, 0.9358, 0.6857], ["C", "2i", 0.1745, 0.1724, 0.565], ["C", "2i", 0.2099, 0.9448, 0.5773], ["C", "2i", 0.241, 0.0662, 0.5194], ["C", "2i", 0.2539, 0.5545, 0.4652], ["C", "2i", 0.2996, 0.6139, 0.8866], ["C", "2i", 0.3369, 0.3815, 0.903], ["C", "2i", 0.3424, 0.0861, 0.4182], ["C", "2i", 0.3485, 0.5724, 0.386], ["C", "2i", 0.3657, 0.1512, 0.9351], ["C", "2i", 0.3723, 0.5016, 0.8447], ["C", "2i", 0.4071, 0.2776, 0.8689], ["C", "2i", 0.4339, 0.1116, 0.3372], ["C", "2i", 0.4548, 0.5885, 0.2883], ["C", "2i", 0.4784, 0.5184, 0.7509], ["C", "2i", 0.491, 0.7094, 0.2285], ["O", "2i", 0.0457, 0.3845, 0.6677], ["O", "2i", 0.0555, 0.731, 0.1746], ["O", "2i", 0.0696, 0.8266, 0.8754], ["O", "2i", 0.0701, 0.6853, 0.6758], ["O", "2i", 0.1778, 0.579, 0.9441], ["O", "2i", 0.2745, 0.1454, 0.0231], ["O", "2i", 0.3624, 0.7396, 0.8695], ["O", "2i", 0.4232, 0.0509, 0.8979]], "relaxed_in": "r²SCAN+rVV10", "starting_structure": "a measured one from the Crystallography Open Database"}, "values": {"filled_shells": {"Pb 6s": {"electrons_per_atom": 1.9, "centre_eV": -5.31, "lower_mark_eV": -8.3, "upper_mark_eV": -0.6}, "Pb 6p": {"electrons_per_atom": 0.9, "centre_eV": -3.24, "lower_mark_eV": -7.4, "upper_mark_eV": -0.7}, "H 1s": {"electrons_per_atom": 0.7, "centre_eV": -6.17, "lower_mark_eV": -9.9, "upper_mark_eV": -3.5}, "C 2p": {"electrons_per_atom": 2.6, "centre_eV": -4.66, "lower_mark_eV": -9.6, "upper_mark_eV": -0.9}, "O 2p": {"electrons_per_atom": 4.7, "centre_eV": -3.21, "lower_mark_eV": -7.1, "upper_mark_eV": -0.8}}, "shares_within_0.3_eV_of_the_valence_band_top_percent": {"C 2p": 75, "O 2p": 17, "Pb 6s": 6, "Pb 6p": 1, "the rest": 1}, "shares_within_0.3_eV_of_the_conduction_band_bottom_percent": {"C 2p": 79, "O 2p": 13, "Pb 6p": 4, "the rest": 4}, "shares_of_the_highest_filled_state_percent": {"C 2p": 86, "O 2p": 9, "Pb 6s": 3, "Pb 6p": 1, "the rest": 1}, "shares_of_the_lowest_empty_state_percent": {"C 2p": 75, "O 2p": 12, "Pb 6p": 7, "the rest": 5}}, "ground_state": {"method": "r²SCAN+rVV10", "program": "our DFT code", "energy_above_hull_meV_per_atom": 287, "magnetic_order": "none"}, "run_times": {"this_property": ["Our DFT code, r²SCAN+rVV10 single point with density of states (76 atoms, 3×3×3 k-mesh, 252-point k-mesh for the density of states): 5.4 min on 16 vCPUs (AMD EPYC)."]}}